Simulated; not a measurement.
{"formula": "Pt2ZrIn", "space_group": "P6_3/mmc", "property": "orbital make-up of the electronic states", "method": {"name": "r²SCAN, with Löwdin's projections of the states", "program": "our DFT code", "known_error": "In our tests on 61 crystals, our DFT code and VASP agreed within 0.05 eV on a centre and 1 point on a share nine times in ten, but another choice of orbitals often changes a share by 10 to 60% of itself, and typically moves a centre by 0.1 eV, or by 0.3 for an early metal's d and 0.7 for a metal's p."}, "notes": ["Our DFT code projects the states on free atoms' orbitals, made orthogonal by Löwdin's method, and our own script averages over energy, so counts and shares are approximate.", "A shell's centre is the mean energy of the middle 80% of its filled states, over all its element's atoms, and its marks are the means around their 10% and 90% points. Its count includes its share of the bonds, so a formally empty shell has one too.", "Energies are from the Fermi level, and states are counted down to −12 eV, or −17 for Zr 4d, In 5s and In 5p. A shell may have gaps between its marks, so its centre is a mean and needn't be a level. Weight in a distant band can pull a mark far out, and the centre too.", "Densities of states are of both spins, and are converged to about 5%, except beside narrow peaks and in dips. Those at the Fermi level are averaged over about 0.1 eV, so beside a steep edge they take in its tail.", "The rest of the states lies in shells that aren't named, such as most elements' outer s, or in no orbital, as between the atoms. Most metals' empty p shells aren't projected on, so their neighbours' counts and shares take in part of that weight.", "These states are calculated without spin–orbit coupling, which would split In 5p and Pt 5d."], "structure": {"cell": {"a": 4.48, "c": 8.623}, "sites": [["Pt", "4f", "1/3", "2/3", 0.5906], ["Zr", "2c", "1/3", "2/3", 0.25], ["In", "2a", 0, 0, 0]], "relaxed_in": "r²SCAN", "starting_structure": "a calculated one from the Alexandria database"}, "values": {"filled_shells": {"Pt 5d": {"electrons_per_atom": 8.9, "centre_eV": -3.59, "lower_mark_eV": -5.3, "upper_mark_eV": -1.8}, "Zr 4d": {"electrons_per_atom": 2.8, "centre_eV": -2.66, "lower_mark_eV": -5.8, "upper_mark_eV": -0.3}, "In 5s": {"electrons_per_atom": 1.2, "centre_eV": -6.52, "lower_mark_eV": -8.7, "upper_mark_eV": -1.7}, "In 5p": {"electrons_per_atom": 2.3, "centre_eV": -3.46, "lower_mark_eV": -6.5, "upper_mark_eV": -0.4}}, "states_at_the_fermi_level_per_eV_per_atom": 0.52, "mean_states_per_eV_per_atom_in_ranges_from_the_fermi_level": {"−1.5 to 0 eV": 0.49, "−0.3 to 0 eV": 0.59, "0 to 0.3 eV": 0.36, "0 to 1.5 eV": 0.43}, "shares_at_the_fermi_level_percent": {"Zr 4d": 39, "In 5p": 26, "Pt 5d": 21, "In 5s": 1, "the rest": 12}, "states_at_the_fermi_level_per_eV_per_atom_of_its_element": {"Pt 5d": 0.22, "Zr 4d": 0.81, "In 5s": 0.029, "In 5p": 0.55}}, "ground_state": {"method": "r²SCAN", "program": "our DFT code", "energy_above_hull_meV_per_atom": 10, "magnetic_order": "none"}, "notes_on_the_results": {"notes": ["Within 1.5 eV of the Fermi level the density of states, per eV and atom and averaged over about 0.1 eV, is highest (0.77) at +0.90 eV. It stays above half of that from +0.73 to +1.43 eV. Within 1.5 eV of the Fermi level it is lowest (0.17) at +0.55 eV."]}, "run_times": {"this_property": ["Our DFT code, r²SCAN single point with density of states (8 atoms, 324 k-points, 2,312-point k-mesh for the density of states): 30 s on 4 vCPUs (AMD EPYC)."]}}